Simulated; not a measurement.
{"formula": "Sr3Pd7Ag2", "space_group": "R-3m", "property": "optical response and colour of a metal", "method": {"name": "r²SCAN", "program": "dft", "known_error": "In our tests on 21 metals, its reflectance near 633 nm missed the measured one by 4 percentage points in the median, but by 19 to 28 in copper, TiN and AuAl₂, and in an earlier test by 38 in VN."}, "notes": ["The spectrum is that of independent particles, without local fields or spin–orbit coupling. The free electrons' damping isn't calculated, but taken as 0.1 eV. The transitions between bands are smeared by 0.1 eV, and their lifetimes, which would smooth peaks and dips, are left out.", "A reflectance is a flat surface's at normal incidence, and the colour is that of its mirror reflection in daylight. They and ε are means over polarisations. The film is free-standing and has that mean ε, and the sunlight is AM1.5G. The sphere is far smaller than the wavelength, and a value for a range is a mean over photon energy.", "The lowest plasmon is taken as the first energy at which ε₁ rises through zero with an ε₂ under 2, or under 5 if that zero is sharp."], "values": {"unscreened_plasma_energy_of_free_electrons_eV": 3.14, "least_unscreened_plasma_energy_over_polarisations_eV": 2.71, "polarisation_of_plasmon_and_onset": "across c", "lowest_plasmon_eV": null, "interband_onset_eV": null, "reflectance_percent": {"450 nm": 50, "550 nm": 58, "633 nm": 58, "650 nm": 58}, "permittivity_at_633_nm": {"ε1": -3.8, "ε2": 22}, "interband_ε2": {"0.5 eV": 31, "0.75 eV": 21, "1 eV": 25, "1.25 eV": 37, "1.5 eV": 29, "2 eV": 21, "3 eV": 10, "5 eV": 5.0}, "plasmonic_quality_−ε1/ε2_at_633_nm": 0.17, "colour_CIELAB": {"L*": 80, "a*": -1, "b*": 7, "C*": 7}, "sunlight_absorbed_by_an_opaque_piece_percent": 43, "daylight_through_a_10_nm_film_percent": 26, "width_of_hyperbolic_range_eV": 0.0, "absorption_of_a_small_sphere_in_water_um2_per_um3": {"400 to 700 nm": 20, "700 to 1350 nm": 4.6}, "mean_interband_ε2_from_800_to_2500_nm": 28}, "structure": {"cell": {"a": 5.543, "c": 26.908}, "sites": [["Sr", "3a", 0, 0, 0], ["Sr", "6c", 0, 0, 0.1396], ["Pd", "3b", 0, 0, 0.5], ["Pd", "18h", 0.166, 0.834, 0.2495], ["Ag", "6c", 0, 0, 0.3332]], "relaxed_in": "r²SCAN", "starting_structure": "a calculated one from the Alexandria database"}, "ground_state": {"method": "r²SCAN", "program": "dft", "energy_above_hull_meV_per_atom": 0, "magnetic_order": "none"}, "notes_on_the_results": {"notes": ["The free electrons' plasma energy is 3.14 eV (3.3 across c and 2.7 along c). The plasmon is given for light polarised across c, where the crystal conducts best. That polarisation's ε₁ first rises through zero at 0.68 eV, but with an ε₂ of 28 that is too damped to count as a plasmon. That polarisation has no plasmon up to 24 eV. By axis, the lowest plasmons are: none under 8 eV (a zero at 0.68 eV is too damped) across c and 7.57 eV (a zero at 0.44 eV is too damped) along c.", "Up to 8 eV, the mean ε₂ of the transitions between bands has a local peak of 37 at 1.3 eV. For light polarised across c, the ε₂ of the transitions between bands is already over 1 at 0.3 eV, the lowest energy that is looked at, so no onset is given.", "At 633 nm, depending on the polarisation, it reflects 56% across c and 64% along c, a contrast of 8 points.", "The absorption of a small sphere of it in water has no strong, clear peak between 0.5 and 5 eV, but rises to 84 μm² per μm³ by 5 eV. The sphere's plasmon needs ε₁ near −3.5 and a small ε₂.", "From 0.44 eV to 0.67 eV, ε₁ is negative for one polarisation and positive for another, and that is the widest of several such stretches. But to count as hyperbolic it has to be larger in size than ε₂ in both, and no such range is 0.05 eV wide. Within that stretch it comes nearest at 0.61 eV, where ε is −5.2 + 30i across c and 4.3 + 25i along c."]}, "run_times": {"this_property": ["r²SCAN single point with independent-particle optics (12 atoms, 256 k-points, 217 bands, k·p interpolation between the k-points): 2.6 min on 4 vCPUs (AMD EPYC)."]}}